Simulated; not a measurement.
{"formula": "Ce3InC", "space_group": "Pm-3m", "property": "optical response and colour of a metal", "method": {"name": "r²SCAN", "program": "dft", "known_error": "In our tests on 21 metals, its reflectance near 633 nm missed the measured one by 4 percentage points in the median, but by 19 to 28 in copper, TiN and AuAl₂, and in an earlier test by 38 in VN."}, "notes": ["The spectrum is that of independent particles, without local fields or spin–orbit coupling. The free electrons' damping isn't calculated, but taken as 0.1 eV. The transitions between bands are smeared by 0.1 eV, and their lifetimes, which would smooth peaks and dips, are left out.", "A reflectance is a flat surface's at normal incidence, and the colour is that of its mirror reflection in daylight. They and ε are means over polarisations. The film is free-standing and has that mean ε, and the sunlight is AM1.5G. The sphere is far smaller than the wavelength, and a value for a range is a mean over photon energy. The dip is the lowest clear local minimum from 390 to 750 nm, and its place is only rough.", "These are the figures of the magnetic order that is given, and can change much with that order. The plasma energy and colour can be far off if the moments are false. Correlation, which makes the electrons of a narrow f band heavier, is left out, so the real plasma energies are probably lower. r²SCAN misplaces the f levels of Ce, so the transitions from or to them are unreliable.", "The lowest plasmon is taken as the first energy at which ε₁ rises through zero with an ε₂ under 2, or under 5 if that zero is sharp. The strongest peak of energy loss can lie far higher. Over 8 eV ε₁ often grazes zero, so the plasmon can be many eV wide, and another zero could have counted. Its energy hasn't been tested against measurement.", "The remaining notes are on the crystal's structure and ground state.", "r²SCAN leaves the 4f electron of trivalent Ce at the Fermi level, which can make an insulator a metal. A partly filled 4f shell has several states in r²SCAN, and a calculation can end in one that is up to 0.1 eV per atom above the lowest.", "r²SCAN can give a metal moments that are too large, or that the real one lacks, and can choose the wrong order."], "caution": "The crystal's structure or ground state is in some doubt; see the notes after the results.", "structure": {"cell": {"a": 5.045}, "sites": [["Ce", "3c", 0, 0.5, 0.5], ["In", "1a", 0, 0, 0], ["C", "1b", 0.5, 0.5, 0.5]], "relaxed_in": "r²SCAN", "starting_structure": "a measured one from the Crystallography Open Database"}, "values": {"unscreened_plasma_energy_of_free_electrons_eV": 1.91, "lowest_plasmon_eV": 11.99, "interband_onset_eV": null, "reflectance_percent": {"450 nm": 41, "550 nm": 49, "633 nm": 51, "650 nm": 52}, "permittivity_at_633_nm": {"ε1": 0.52, "ε2": 18}, "dip_in_reflectance": {"wavelength_nm": 440, "reflectance_percent": 41}, "interband_ε2": {"0.5 eV": 20, "0.75 eV": 45, "1 eV": 40, "1.25 eV": 26, "1.5 eV": 22, "2 eV": 17, "3 eV": 11, "5 eV": 9.6}, "colour_CIELAB": {"L*": 75, "a*": 0, "b*": 8, "C*": 8}, "sunlight_absorbed_by_an_opaque_piece_percent": 48, "daylight_through_a_10_nm_film_percent": 30, "absorption_of_a_small_sphere_in_water_um2_per_um3": {"400 to 700 nm": 18, "700 to 1350 nm": 5.4}, "mean_interband_ε2_from_800_to_2500_nm": 33}, "ground_state": {"method": "r²SCAN", "program": "dft", "energy_above_hull_meV_per_atom": 0, "magnetic_order": "ferromagnetic"}, "notes_on_the_results": {"notes": ["The mean ε₁ first rises through zero at 0.28 eV, but with an ε₂ of 25 that is too damped to count as a plasmon. The lowest zero that is sharp, or has little loss, is the plasmon at 11.99 eV.", "Up to 8 eV, the mean ε₂ of the transitions between bands has a local peak of 53 at 0.9 eV. It is already over 1 at 0.3 eV, the lowest energy that is looked at, so no onset is given. A clear window, in which it stays under 1 just above the plasmon, is looked for only where the plasmon lies under 5 eV.", "The absorption of a small sphere of it in water has no strong, clear peak between 0.5 and 5 eV, but rises to 53 μm² per μm³ by 5 eV. The sphere's plasmon needs ε₁ near −3.5 and a small ε₂.", "The remaining notes are on the crystal's structure and ground state.", "Learned potentials relaxed some other structures of this formula and put them higher, and DFT didn't calculate them, so one may still be lower."]}, "run_times": {"this_property": ["r²SCAN single point with independent-particle optics (5 atoms, 1,024 k-points, 72 empty bands, spin-polarised): 5.1 min on 4 vCPUs (AMD EPYC)."]}}